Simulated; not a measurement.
{"formula": "TiTa2O6", "space_group": "C2/m", "property": "band gap", "method": {"name": "HSE06, without phonons or spin–orbit coupling", "program": "dft", "known_error": "In our tests HSE06 left no gap in two magnets that are measured to have one of about 1 eV or more."}, "notes": ["The calculation keeps the crystal's symmetry, so it could miss a gap that needs orbitals or charges to order, or atoms to pair.", "The remaining notes are on the crystal's structure and ground state.", "r²SCAN+U can choose the wrong magnetic order, or give one to a crystal that really has none.", "A U can give moments to a compound with one d electron that really has none, as it does the metal SrVO₃, and VO₂, whose ions really pair."], "caution": "The crystal's structure or ground state is in some doubt; see the notes after the results.", "structure": {"cell": {"a": 9.129, "b": 6.772, "c": 7.401, "beta": 113.4}, "sites": [["Ti", "2a", 0, 0, 0], ["Ti", "2c", 0, 0, 0.5], ["Ta", "4i", 0.3222, 0, 0.3251], ["Ta", "4i", 0.3318, 0, 0.8304], ["O", "4g", 0, 0.3119, 0], ["O", "4i", 0.1087, 0, 0.3127], ["O", "4i", 0.2473, 0, 0.0387], ["O", "4i", 0.435, 0, 0.6277], ["O", "8j", 0.1747, 0.2019, 0.6776]], "relaxed_in": "r²SCAN+U (U = 1.4 eV on Ti)", "starting_structure": "a calculated one from the Alexandria database"}, "values": {"band_gap_eV": 0.0, "sizes_of_the_largest_moments_within_atomic_spheres_μB": {"Ti": 1.12}}, "ground_state": {"method": "r²SCAN+U", "program": "dft", "energy_above_hull_meV_per_atom": 32, "band_gap_eV": 0.0, "band_gap_with_spin_orbit_eV": 0.0, "magnetic_order": "antiferromagnetic"}, "notes_on_the_results": {"notes": ["The valence and conduction bands overlap, by at least 0.55 eV.", "The remaining notes are on the crystal's structure and ground state.", "The crystal comes out as a metal with its U, which suits insulators: a U favours moments, and an order of charges or orbitals that would open a gap can be missed."]}, "run_times": {"this_property": ["HSE06 single point with band energies, 2 runs (36 atoms, 40 k-points, bands at 10 k-points, spin-polarised): 29 to 51 min each on 32 vCPUs (AMD EPYC).", "PBEsol+U single point, 2 runs (36 atoms, 8 k-points, spin-polarised): 16 to 17 s each on 4 vCPUs (AMD EPYC).", "PBEsol+U search for the lowest filling of the orbitals (36 atoms, 8 k-points, spin-polarised, light settings): 6.5 min on 4 vCPUs (AMD EPYC).", "Together these used 43 vCPU-hours."]}}